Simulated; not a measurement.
{"material": "amorphous Si₅₆B₂₄Sr₂₀ oxide", "family": "silicate glasses and oxynitrides", "design": {"base": "Si", "second": "Sr", "second_percent": 20, "third": "B", "third_percent": 24, "fourth": null, "fourth_percent": 0, "nitrogen": 0}, "nominal_atomic_percent": {"B": 8.96, "O": 62.69, "Si": 20.9, "Sr": 7.46}, "method": "One cell of this glass, which learned potentials quenched from the melt and DFT then relaxed. One cell's values scatter about the glass's. Springs kept the hot anions from pairing. So fast a quench leaves more disorder than a real glass has, and the composition may really crystallise or unmix. VASP then calculated the cells in r²SCAN+rVV10 at one k-point, without spin. A learned potential proposes how the ions follow a strain or a field, and directions in which it slides are pinned. That can leave one cell's modulus a fifth too high. The moduli are Voigt's averages, an upper bound. Neighbours are counted within 1.32 times the cation's usual distance to its three nearest anions, and their means are over the cations. The mean bond length averages each kind of bond's median. The formation energy is from the elements' crystals and molecules, with no correction. The electrons' responses are plain r²SCAN's. The spectrum is of independent electrons on a finer mesh, with the empty bands raised by HSE06's shift. Tauc's line is fitted where α is 30,000 to 200,000 per cm, and no gap is given where it ends well below the cells' lowest transitions. The index is at 633 nm, from ε∞ in a finite field, with that spectrum's dispersion.", "check_against_measurements": {"summary": "Against measurements on dense films and bulk glasses of oxides and oxynitrides, this method's mean error, and its root-mean-square error in a change, were: density 1% low and 5% (45 cases); Young's modulus 18% low and 21% (29 cases); index 1% high and 3% (34 cases); dielectric constant κ 3% low and 37% (76 cases); Tauc gap 13% low and 23% (31 cases, and 1 with no value). Over amorphous materials of all sorts, they were 1% high and 2% for 50 bond lengths, and 1% high and 13% for 53 coordination numbers. No formation energy or thermal conductivity was compared.", "properties": {"density": {"bar": "met", "least_change_taken_as_resolved": "12%"}, "Young's modulus": {"bar": "missed, with an error in a change of 21% (23% among films), against a bar of 11% and 64% for predicting no change", "least_change_taken_as_resolved": "26%"}, "refractive index": {"bar": "missed, with an error in a change of 4.1% among films, against a bar of 3.5% and 19% for predicting no change", "least_change_taken_as_resolved": "7%"}, "dielectric constant κ": {"bar": "missed, with an error in a change of 37% (45% among films), against a bar of 15% and 90% for predicting no change", "least_change_taken_as_resolved": "57%"}, "Tauc gap": {"bar": "missed, with an error in a change of 23%, against a bar of 9% and 39% for predicting no change", "least_change_taken_as_resolved": "26%"}, "mean bond length": {"bar": "missed, with an error in a change of 2.7% among films, against a bar of 2% and 22% for predicting no change", "least_change_taken_as_resolved": "4%"}, "mean coordination number": {"bar": "missed, with an error in a change of 13% (15% among films), against a bar of 10% and 69% for predicting no change", "least_change_taken_as_resolved": "17%"}}}, "atoms_in_the_cell": {"B": 8, "O": 62, "Si": 21, "Sr": 8}, "density_g_per_cm3": 2.719, "youngs_modulus_gpa": 63.239, "mean_coordination": 4.432, "mean_bond_length_angstrom": 1.909, "formation_energy_ev_per_atom": -2.988, "static_dielectric_constant": 6.164, "refractive_index": 1.528, "tauc_gap_ev": 6.522, "bulk_modulus_gpa": 47.513, "shear_modulus_gpa": 24.738, "electronic_dielectric_constant": 2.306, "hse06_gap_between_levels_at_gamma_ev": 5.622, "failures": [], "structure_from_the_learned_potential": {"cubic_cell_side_angstrom": 11.328, "positions_angstrom": {"B": [[10.965, 9.721, 4.984], [0.127, 0.595, 10.969], [7.624, 2.908, 9.44], [6.76, 4.817, 1.524], [6.058, 4.625, 10.53], [6.964, 10.475, 3.885], [1.286, 2.71, 10.483], [10.705, 5.93, 9.838]], "O": [[5.579, 2.024, 4.024], [8.045, 5.088, 1.886], [1.889, 2.801, 0.321], [3.142, 5.585, 10.233], [11.101, 10.682, 4.098], [3.154, 2.165, 2.815], [6.247, 9.283, 3.865], [9.217, 8.582, 7.725], [9.728, 6.746, 10.462], [5.213, 4.568, 4.666], [9.736, 7.068, 1.832], [1.207, 0.66, 6.918], [6.17, 5.381, 0.45], [5.443, 1.309, 0.642], [1.857, 5.626, 7.88], [5.178, 7.187, 4.789], [8.251, 1.862, 5.967], [7.58, 7.039, 3.514], [7.681, 3.673, 4.287], [6.757, 1.848, 9.652], [7.768, 10.85, 4.893], [2.302, 9.459, 1.15], [0.473, 5.788, 5.61], [11.166, 10.247, 8.352], [8.988, 10.389, 9.696], [6.254, 0.278, 6.944], [5.26, 9.854, 0.817], [0.563, 9.478, 5.991], [0.655, 5.966, 10.361], [3.084, 5.726, 5.605], [4.618, 11.326, 2.57], [1.56, 3.5, 6.233], [3.674, 6.11, 3.0], [9.838, 8.84, 5.027], [4.7, 7.617, 10.99], [5.998, 3.949, 2.286], [5.649, 5.637, 9.449], [4.114, 9.844, 9.717], [9.774, 3.972, 5.889], [2.446, 9.797, 7.739], [7.029, 11.205, 2.735], [7.423, 8.077, 5.93], [1.481, 3.606, 9.424], [1.04, 10.874, 10.74], [8.586, 8.796, 0.399], [3.487, 0.615, 4.934], [0.398, 1.696, 10.111], [8.615, 2.959, 8.582], [3.84, 7.546, 8.565], [7.339, 4.108, 10.148], [4.079, 1.325, 9.758], [5.068, 3.577, 10.717], [9.995, 2.2, 3.944], [10.593, 0.602, 0.604], [10.42, 5.178, 8.791], [7.393, 11.12, 0.402], [9.359, 6.486, 6.272], [1.833, 8.523, 9.998], [9.808, 5.586, 3.854], [6.666, 9.212, 10.021], [8.973, 11.123, 7.165], [11.192, 8.637, 0.379]], "Si": [[7.68, 0.386, 6.328], [5.208, 9.136, 10.69], [5.992, 11.274, 1.411], [1.245, 9.34, 11.298], [9.569, 10.098, 8.236], [4.363, 6.553, 9.766], [6.631, 7.843, 4.553], [5.342, 1.985, 10.437], [6.141, 3.515, 3.867], [4.223, 5.85, 4.476], [9.842, 7.781, 0.396], [1.757, 5.207, 9.429], [9.036, 8.081, 6.195], [4.179, 1.213, 3.632], [10.261, 5.452, 5.389], [8.783, 6.199, 2.783], [0.995, 10.448, 7.213], [1.776, 5.066, 6.329], [2.999, 8.9, 8.962], [8.955, 2.862, 4.93], [7.917, 9.938, 10.793]], "Sr": [[3.979, 0.675, 7.364], [3.551, 4.229, 1.355], [9.51, 0.268, 2.573], [2.956, 0.627, 0.665], [10.925, 2.698, 7.916], [1.203, 1.612, 4.637], [3.915, 8.625, 2.591], [8.163, 5.517, 8.385]]}}, "structure_relaxed_by_dft": {"cubic_cell_side_angstrom": 11.31, "positions_angstrom": {"B": [[10.952, 9.73, 4.931], [0.138, 0.576, 10.928], [7.618, 2.873, 9.449], [6.748, 4.816, 1.526], [6.056, 4.613, 10.519], [6.944, 10.464, 3.896], [1.294, 2.696, 10.467], [10.661, 5.909, 9.807]], "O": [[5.578, 2.003, 4.018], [8.039, 5.08, 1.882], [1.89, 2.768, 0.33], [3.142, 5.603, 10.22], [11.049, 10.672, 4.016], [3.146, 2.161, 2.825], [6.237, 9.262, 3.854], [9.186, 8.574, 7.745], [9.676, 6.704, 10.442], [5.203, 4.541, 4.691], [9.719, 7.07, 1.826], [1.195, 0.671, 6.912], [6.151, 5.383, 0.454], [5.434, 1.32, 0.675], [1.863, 5.635, 7.873], [5.184, 7.155, 4.815], [8.225, 1.871, 5.981], [7.581, 7.015, 3.538], [7.668, 3.673, 4.284], [6.734, 1.824, 9.664], [7.727, 10.843, 4.917], [2.288, 9.417, 1.118], [0.465, 5.798, 5.622], [11.176, 10.178, 8.299], [9.017, 10.413, 9.697], [6.253, 0.288, 6.995], [5.249, 9.845, 0.812], [0.627, 9.501, 5.894], [0.632, 5.952, 10.341], [3.075, 5.711, 5.597], [4.601, 11.291, 2.582], [1.539, 3.499, 6.233], [3.696, 6.101, 2.994], [9.829, 8.848, 5.053], [4.733, 7.611, 10.939], [5.983, 3.948, 2.289], [5.653, 5.608, 9.414], [4.099, 9.826, 9.687], [9.723, 3.996, 5.918], [2.462, 9.771, 7.686], [7.011, 11.196, 2.746], [7.399, 8.101, 5.94], [1.493, 3.609, 9.422], [1.047, 10.837, 10.677], [8.548, 8.776, 0.372], [3.48, 0.603, 4.948], [0.404, 1.689, 10.08], [8.609, 2.914, 8.582], [3.866, 7.526, 8.511], [7.34, 4.083, 10.152], [4.049, 1.303, 9.782], [5.054, 3.572, 10.699], [9.997, 2.224, 3.978], [10.595, 0.578, 0.593], [10.392, 5.162, 8.747], [7.395, 11.121, 0.422], [9.324, 6.497, 6.258], [1.839, 8.478, 9.937], [9.814, 5.573, 3.847], [6.66, 9.27, 9.971], [8.985, 11.109, 7.151], [11.157, 8.607, 0.304]], "Si": [[7.668, 0.391, 6.351], [5.21, 9.141, 10.657], [5.98, 11.256, 1.423], [1.243, 9.299, 11.233], [9.574, 10.088, 8.233], [4.379, 6.545, 9.728], [6.622, 7.832, 4.559], [5.318, 1.973, 10.448], [6.126, 3.5, 3.865], [4.224, 5.834, 4.478], [9.804, 7.762, 0.374], [1.757, 5.211, 9.421], [9.009, 8.094, 6.209], [4.168, 1.202, 3.642], [10.236, 5.46, 5.395], [8.778, 6.189, 2.781], [1.017, 10.425, 7.167], [1.767, 5.067, 6.329], [3.01, 8.872, 8.91], [8.934, 2.873, 4.953], [7.918, 9.957, 10.769]], "Sr": [[3.976, 0.687, 7.378], [3.534, 4.223, 1.358], [9.46, 0.354, 2.538], [2.94, 0.596, 0.692], [10.924, 2.683, 7.907], [1.19, 1.606, 4.628], [3.869, 8.635, 2.632], [8.127, 5.429, 8.32]]}}, "run_times": ["melt and quench on the learned potential PET-MAD-S 1.6 (with VASP's single points, to correct its pressure), 6 runs (99 to 102 atoms): 6,431 to 7,365 s each on 4 vCPUs (AMD EPYC).", "r²SCAN+rVV10 relaxation in VASP, 6 runs (99 to 102 atoms): 413 to 1,001 s each on 16 vCPUs (AMD EPYC).", "r²SCAN response to a field in VASP, 4 runs (99 to 102 atoms): 853 to 1,645 s each on 16 vCPUs (AMD EPYC, Intel Xeon).", "r²SCAN+rVV10 force constants in VASP, 4 runs (99 to 102 atoms): 310 to 491 s each on 16 vCPUs (AMD EPYC, Intel Xeon).", "r²SCAN+rVV10 elastic constants in VASP, 6 runs (99 to 102 atoms): 710 to 1,351 s each on 16 vCPUs (AMD EPYC, Intel Xeon).", "HSE06 levels in VASP, 4 runs (99 to 102 atoms): 139 to 243 s each on 16 vCPUs (AMD EPYC, Intel Xeon).", "r²SCAN optical spectrum in VASP, 4 runs (99 to 102 atoms): 451 to 859 s each on 16 vCPUs (AMD EPYC, Intel Xeon).", "r²SCAN response to a field in VASP (again, by damped steps, as the Born charges had missed their sum rule), 2 runs (99 to 102 atoms): 991 to 1,002 s each on 16 vCPUs (Intel Xeon)."]}